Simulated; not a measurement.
{"formula": "Cu2ZnGeSe4", "space_group": "I-4", "property": "relaxed structure and ground state", "method": {"name": "PBEsol", "program": "dft", "in_general": "The crystal is relaxed with density functional theory in a plane-wave PAW code, using PBEsol, a GGA functional, with spin. DFT starts from a learned potential's guess (PET-MAD or PET-OMat) where that lies near the starting structure, and from the starting structure too where the guess goes far. A few collinear magnetic orders are tried wherever a moment survives, and the relaxation keeps the starting symmetry unless such an order lowers it. All this is at 0 K, for perfectly ordered crystals, without zero-point energy, spin–orbit coupling, a Hubbard U or long-range dispersion forces."}, "structure": {"cell": {"a": 5.561, "c": 11.066}, "sites": [["Cu", "2a", 0, 0, 0], ["Cu", "2c", 0, 0.5, 0.25], ["Zn", "2b", 0, 0, 0.5], ["Ge", "2d", 0, 0.5, 0.75], ["Se", "8g", 0.2421, 0.2471, 0.1249]], "relaxed_in": "PBEsol", "starting_structure": "a calculated one from the Open Quantum Materials Database", "before_relaxation": {"space_group": "I-4", "cell": {"a": 5.679, "c": 11.235}, "sites": [["Cu", "2a", 0, 0, 0], ["Cu", "2c", 0, 0.5, 0.25], ["Zn", "2b", 0, 0, 0.5], ["Ge", "2d", 0, 0.5, 0.75], ["Se", "8g", 0.2434, 0.2463, 0.1252]]}}, "values": {"volume_Å3_per_atom": 21.39, "density_g_per_cm3": 5.64, "formation_energy_eV_per_atom": -0.34, "band_gap_eV": 0.0, "magnetic_order": "none"}, "notes_on_the_results": {"notes": ["Relaxed Cu₂ZnGeSe₄: space group I-4, 8 atoms in the primitive cell, 21.39 Å³ per atom, 5.64 g/cm³", "Neighbours: Cu1 has 4 Se at 2.37 Å [CuSe₄ tetrahedron]. Cu2 has 4 Se at 2.39 Å [CuSe₄ tetrahedron]. Zn has 4 Se at 2.44 Å [ZnSe₄ tetrahedron]. Ge has 4 Se at 2.42 Å [GeSe₄ tetrahedron]. Se has 2 Cu at 2.37 and 2.39 Å, 1 Ge at 2.42 Å and 1 Zn at 2.44 Å. The shortest Cu–Cu distance is 3.92 Å, Cu–Zn 3.92 Å, Cu–Ge 3.92 Å and Zn–Ge 3.92 Å.", "Formation energy: −0.340 eV per atom, from fcc Cu (space group Fm-3m), hcp Zn (space group P6_3/mmc), Ge (space group Fd-3m) and trigonal Se (space group P3_121).", "Magnetism: no moments. No lower state came from starting with parallel spins.", "Band gap (PBEsol): none, or under 0.05 eV, as the valence and conduction bands touch or nearly do. They are at most 0.01 eV apart, and the search goes no further. The density of states at the Fermi level, averaged over about 0.1 eV, is under 0.02 per eV per atom."]}, "run_times": {"this_calculation": ["The learned potential PET-MAD, first guess at the structure, which DFT may not use (8 atoms): 13 s on 4 vCPUs (AMD EPYC).", "PBEsol single point, 5 runs (8 atoms): from 7 s (200 k-points, light settings) to 18 s (200 k-points, spin-polarised, light settings) on 4 vCPUs (AMD EPYC), summing to 64 s.", "PBEsol relaxation (8 atoms, 245 k-points, 5 steps): 18 s on 4 vCPUs (AMD EPYC).", "PBEsol single point with band energies, 3 runs (8 atoms, 245 k-points): from 11 s (bands at 16 k-points) to 34 s (bands at 169 k-points) on 4 vCPUs (AMD EPYC), summing to 61 s.", "PBEsol single point with band energies (8 atoms, 245 k-points, bands at 643 k-points): 41 s on 16 vCPUs (AMD EPYC).", "Together these used 21 vCPU-minutes."]}}